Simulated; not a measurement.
{"formula": "V7C3", "space_group": "Pnma", "property": "electric field gradients and quadrupole couplings", "method": {"name": "r²SCAN", "program": "dft", "known_error": "In our tests on 74 crystals, 83 quadrupole couplings of various elements lay typically 10% from the measured ones, and within 25% four times in five, though small ones can be far off."}, "notes": ["The gradients are for atoms at rest. Vzz is the tensor's principal value of largest size. A coupling is the size of eQVzz/h, for the isotope's tabulated quadrupole moment Q (Stone, IAEA, INDC(NDS)-0833, 2021). A site's number counts its element's sites in the structure's order."], "caution": "Some of these results are doubtful; see the notes after them.", "values": {"sites": {"V1": {"Vzz_1e21_V_per_m2": -3.88, "asymmetry": 0.76, "Vzz_axis": "along b", "isotope": "51V", "quadrupole_coupling_size_MHz": 4.88, "highest_NQR_line_MHz": 0.981}, "V2": {"Vzz_1e21_V_per_m2": -1.67, "asymmetry": 0.55, "Vzz_axis": "towards a neighbouring C", "isotope": "51V", "quadrupole_coupling_size_MHz": 2.1, "highest_NQR_line_MHz": 0.437}, "V3": {"Vzz_1e21_V_per_m2": -2.82, "asymmetry": 0.94, "Vzz_axis": "towards a neighbouring V", "isotope": "51V", "quadrupole_coupling_size_MHz": 3.55, "highest_NQR_line_MHz": 0.689}, "V4": {"Vzz_1e21_V_per_m2": -4.59, "asymmetry": 0.35, "Vzz_axis": "towards a neighbouring C", "isotope": "51V", "quadrupole_coupling_size_MHz": 5.77, "highest_NQR_line_MHz": 1.22}, "V5": {"Vzz_1e21_V_per_m2": -3.46, "asymmetry": 0.7, "Vzz_axis": "at 26° to its shortest bond (to C)", "isotope": "51V", "quadrupole_coupling_size_MHz": 4.35, "highest_NQR_line_MHz": 0.882}, "C1": {"Vzz_1e21_V_per_m2": -1.22, "asymmetry": 0.03}, "C2": {"Vzz_1e21_V_per_m2": -1.19, "asymmetry": 0.2}}}, "structure": {"cell": {"a": 4.393, "b": 7.293, "c": 12.833}, "sites": [["V", "4c", -0.007, 0.25, 0.1189], ["V", "4c", 0.2594, 0.25, 0.5823], ["V", "4c", 0.2597, 0.25, 0.7816], ["V", "8d", 0.0176, 0.5588, 0.6842], ["V", "8d", 0.246, 0.5633, 0.4732], ["C", "4c", 0.0269, 0.25, 0.4385], ["C", "8d", 0.0263, 0.5318, 0.1617]], "relaxed_in": "r²SCAN", "starting_structure": "a guess, made by putting other elements into another crystal's structure, and relaxing or resizing it with learned potentials"}, "ground_state": {"method": "r²SCAN", "program": "dft", "energy_above_hull_meV_per_atom": 79, "magnetic_order": "none"}, "notes_on_the_results": {"notes": ["By Löwdin's projections, V1's d orbitals hold 3.93 electrons, and dxy + dx²−y² − (dxz + dyz)/2 − dz² is −0.01, with z along the axis of Vzz; V4's d orbitals hold 3.93 electrons, and dxy + dx²−y² − (dxz + dyz)/2 − dz² is +0.01, with z along the axis of Vzz; V5's d orbitals hold 3.97 electrons, and dxy + dx²−y² − (dxz + dyz)/2 − dz² is +0.02, with z along the axis of Vzz. These counts move charge from anions to cations, so they compare only between sites with like neighbours, and to about 0.03 electron. A positive imbalance makes Vzz more positive, but uneven p orbitals, which aren't counted, often outweigh it.", "At C1 and C2, a coarser mesh of k-points may change the gradient by up to a quarter, or by 0.04 × 10²¹ V/m² where it is small.", "Where the asymmetry is near 1, Vzz's sign and axis say little."]}, "run_times": {"this_property": ["r²SCAN single point with electric field gradients, 2 runs (40 atoms): 23 s (120 k-points) and 29 s (240 k-points) on 16 vCPUs (AMD EPYC).", "r²SCAN single point (40 atoms, 216 k-points): 2.4 min on 16 vCPUs (Intel Xeon).", "Together these used 53 vCPU-minutes."]}}